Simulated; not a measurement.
{"formula": "KV2O4(SeO3)", "space_group": "Pnma", "property": "magnetic ground state among collinear orders", "method": {"name": "r²SCAN+U (U = 1 eV on V)", "program": "dft", "known_error": "On oxides and halides with a U in our tests, it told rightly whether a magnet has a net moment or is an antiferromagnet in 158 of 184, missed measured ordered moments by 0.3 μB on average, and gave an order to 10 of 11 that really have none. Its competing phases and elements may have used any of our builds. Put on one zero, their energies agreed within 0.13 meV per atom in nine of ten, but about one magnetic run in fifty ended in another state."}, "notes": ["The moments are spins alone, and a site's is that within a sphere whose radius is about 0.4 of its atom's shortest bond.", "A label such as V1 counts that element's sites, in the structure's order.", "A U can give moments to a compound with one d electron that really has none, as it does the metal SrVO₃, and VO₂, whose ions really pair."], "caution": "Some of these results are doubtful; see the notes after them.", "values": {"magnetic_order": "antiferromagnetic", "kind_of_order_is_decided_in_this_method": true, "net_moment_μB_per_formula_unit": 0.0, "site_moments_μB": {"V1": [0.69, -0.69], "O1": [0.11, -0.11]}, "list_of_orders": [{"order": "the ground state's order (spins opposed in all of the V1–V1 pairs at 5.43 Å, half at 5.98 Å, half at 6.26 Å and none at 6.98 Å)", "energy_meV_per_magnetic_atom": -6.7}, {"order": "spins opposed in all of the V1–V1 pairs at 5.43 Å, half at 5.98 Å, half at 6.26 Å and all at 6.98 Å", "energy_meV_per_magnetic_atom": -6.7}, {"order": "parallel spins", "energy_meV_per_magnetic_atom": 0}, {"order": "spins opposed in none of the V1–V1 pairs at 5.43 Å, all at 5.98 Å, all at 6.26 Å and none at 6.98 Å", "energy_meV_per_magnetic_atom": 0.0}]}, "structure": {"cell": {"a": 18.069, "b": 5.431, "c": 6.981}, "sites": [["K", "4c", 0.0327, 0.25, 0.2457], ["V", "4c", 0.1169, 0.25, 0.7322], ["V", "4c", 0.3109, 0.25, 0.9487], ["Se", "4c", 0.351, 0.25, 0.4801], ["O", "4c", 0.0358, 0.25, 0.6353], ["O", "4c", 0.2218, 0.25, 0.8967], ["O", "4c", 0.3658, 0.25, 0.7281], ["O", "8d", 0.0918, 0.5119, 0.931], ["O", "8d", 0.1667, 0.0033, 0.5757]], "relaxed_in": "r²SCAN+U (U = 1 eV on V)", "starting_structure": "a calculated one from the Materials Project"}, "ground_state": {"method": "r²SCAN+U", "program": "dft", "energy_above_hull_meV_per_atom": 0}, "notes_on_the_results": {"notes": ["By their coarse meshes of k-points, the list's energies can be several meV off.", "Spins are opposed in all of the V1–V1 pairs at 5.43 Å and in half at 5.98 Å. The spins form (010) layers 2.7 Å apart, two up and two down.", "This is the lowest state found from ten collinear starts. The list's distances and energies, per magnetic atom, are from rougher runs with fewer k-points, on the structure relaxed from parallel spins. With the full k-points, and relaxed only where that promised a gain, this state lies 6.7 meV per magnetic atom below parallel spins. Relaxing this order promised next to no gain, so its structure is the one to which the parallel start relaxed. The list leaves out further states, from +0.1 up. The atoms that count as magnetic here are half of the V.", "The electrons with a U may settle in several states, and this is the lowest that a search found in this cell."]}}